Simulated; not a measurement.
{"formula": "LaSb5O12", "space_group": "R-3m", "property": "Seebeck coefficient against doping and temperature", "of": {"carriers": "electrons"}, "method": {"name": "Boltzmann equation at a constant relaxation time, on HSE06's bands with spin–orbit coupling, as our own script fitted them to its levels and r²SCAN's", "program": "The DFT code and BoltzTraP2 26.3.1"}, "notes": ["BoltzTraP2 interpolated the bands from 119 k-points that symmetry leaves distinct, and misses further points near the edges by about 1 meV.", "Each mass is that of one parabolic band with as many electrons and the same conductivity or Seebeck coefficient.", "The values without an axis are for grains of all orientations side by side.", "While one sign of carrier conducts, the coefficient depends on how the relaxation time changes with energy, and not on its length. The second set of values has scattering in proportion to the density of states, which in doped crystals missed measurements by more, nearly always falling short, and sometimes had the wrong sign.", "The highest power factor is sought among the dopings of 10¹⁷ to 10²¹ per cm³ that give the coefficient the carriers' own sign, and leave the Fermi level within 0.5 eV of the gap.", "Doping only moves the Fermi level in the static crystal's bands, which is crude at 10²¹ per cm³. Phonon drag and polarons are left out, and whether the crystal can be so doped or so heated isn't calculated.", "The remaining notes are on the crystal's structure and ground state.", "The gap in r²SCAN is typically 20 to 30% too narrow, by our tests."], "caution": "Some of these results are doubtful; see the notes after them.", "structure": {"cell": {"a": 7.306, "c": 16.551}, "sites": [["La", "3a", 0, 0, 0], ["Sb", "6c", 0, 0, 0.3476], ["Sb", "9d", 0.5, 0, 0.5], ["O", "18h", 0.1247, 0.8753, 0.1338], ["O", "18h", 0.1316, 0.8684, 0.7167]], "relaxed_in": "r²SCAN", "starting_structure": "a measured one from the Crystallography Open Database"}, "values": {"net_doping_per_cm3": [1e+18, 1e+19, 1e+20, 1e+21], "seebeck_coefficient_microvolt_per_K": {"300 K": [-663, -465, -271, -96], "600 K": [-731, -533, -335, -138], "900 K": [-758, -559, -361, -160]}, "seebeck_coefficient_with_scattering_by_density_of_states_microvolt_per_K": {"300 K": [-608, -410, -221, -80], "600 K": [-704, -505, -309, -128], "900 K": [-751, -553, -356, -166]}, "seebeck_coefficient_by_axis_microvolt_per_K": {"a": {"300 K": [-659, -461, -266, -92], "600 K": [-728, -529, -331, -136], "900 K": [-755, -557, -358, -158]}, "c": {"300 K": [-675, -477, -282, -103], "600 K": [-739, -540, -342, -143], "900 K": [-763, -564, -366, -164]}}, "conductivity_over_relaxation_time_1e18_per_ohm_m_s": {"300 K": [0.02, 0.2, 2.0, 18], "600 K": [0.017, 0.17, 1.7, 16], "900 K": [0.015, 0.15, 1.5, 13]}, "conductivity_over_relaxation_time_by_axis_1e18_per_ohm_m_s": {"a": {"300 K": [0.022, 0.22, 2.1, 18], "600 K": [0.018, 0.18, 1.8, 16], "900 K": [0.015, 0.15, 1.5, 14]}, "c": {"300 K": [0.017, 0.17, 1.7, 17], "600 K": [0.016, 0.16, 1.6, 15], "900 K": [0.014, 0.14, 1.4, 13]}}, "fermi_level_above_the_conduction_band_bottom_eV": {"300 K": [-0.13, -0.08, -0.01, 0.08], "600 K": [-0.33, -0.21, -0.09, 0.06], "900 K": [-0.54, -0.36, -0.17, 0.03]}, "conductivity_mass_in_electron_masses": {"300 K": [1.4, 1.4, 1.4, 1.6], "600 K": [1.6, 1.6, 1.7, 1.8], "900 K": [1.9, 1.9, 1.9, 2.1]}, "seebeck_mass_in_electron_masses": {"300 K": [3.7, 3.7, 3.7, 3.4], "600 K": [3.2, 3.1, 3.1, 2.7], "900 K": [2.6, 2.6, 2.5, 2.2]}, "highest_power_factor_over_relaxation_time_1e10_W_per_m_K2_s": {"300 K": 20, "600 K": 32, "900 K": 35}, "doping_at_that_power_factor_per_cm3": {"300 K": 4e+20, "600 K": 6e+20, "900 K": 7e+20}, "seebeck_coefficient_at_that_power_factor_microvolt_per_K": {"300 K": -157, "600 K": -181, "900 K": -190}, "gap_of_these_bands_eV": 4.69}, "ground_state": {"method": "r²SCAN", "program": "dft", "energy_above_hull_meV_per_atom": 0, "magnetic_order": "none"}, "notes_on_the_results": {"notes": ["The bands are r²SCAN's, corrected by a fit to HSE06's own levels at 46 k-points. Near the edges the fit misses a point that is left out of it by about 16 meV, on average.", "The bands have a gap of 4.69 eV, against a gap of 3.90 eV in r²SCAN with spin–orbit coupling. HSE06 places f bands only roughly, so these results would be unreliable if the narrow f bands of La lay near a band edge, which this calculation doesn't tell.", "Within 0.3 eV of their bottom, the conduction bands have minima at the zone-boundary point k = (0.5, 0, 0.5) (3 valleys) and at the zone-boundary point k = (0, 0, 1.5) (one valley, 0.02 eV higher). Here k is in the reciprocal axes of the conventional cell. Near the valence band's top the fit misses one of HSE06's own levels by 36 meV. Valleys with a barrier of under 15 meV between them count as one."], "on_the_method": {"known_error": "In our only tests with gaps over 1 eV in r²SCAN, on three oxides and TiCoSb, whose gaps reach 2.2 eV, it fell short of all 14 measured coefficients, typically by a third."}}, "run_times": {"this_property": ["r²SCAN+SOC single point with band energies, 5 runs (18 atoms, 50 k-points): from 11 s (bands at 4 k-points) to 43 s (bands at 64 k-points) on 16 vCPUs (AMD EPYC), summing to 2.1 min.", "Gaussian-process model of a hybrid's correction to the bands, 4 runs: 2 s each on 4 vCPUs (AMD EPYC), summing to 8 s.", "HSE06+SOC single point with band energies, 3 runs (18 atoms, 16 k-points, light settings): from 2.3 min (bands at 12 k-points) to 4.0 min (bands at 18 k-points) on 16 vCPUs (AMD EPYC), summing to 8.8 min.", "BoltzTraP2, band interpolation and Boltzmann transport (18 atoms, 11 bands, 119 irreducible k-points): 6 s on 4 vCPUs (AMD EPYC).", "BoltzTraP2, band interpolation and search for valleys (18 atoms, 11 bands, 119 irreducible k-points): 2 s on 4 vCPUs (AMD EPYC).", "Together these used 2.9 vCPU-hours."]}}